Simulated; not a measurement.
{"formula": "Ni2RhCuN", "space_group": "P4/mmm", "property": "magnetic ground state among collinear orders", "method": {"name": "r²SCAN", "program": "dft", "known_error": "On metals of V to Ni other than oxides and halides in our tests, it told rightly whether a magnet has a net moment or is an antiferromagnet in 82 of 96, made strong magnets' net moments 14% too large on average, and gave moments to 13 of 22 that have no magnetic order. Its competing phases and elements may have used any of our builds. Put on one zero, their energies agreed within 0.13 meV per atom in nine of ten, but about one magnetic run in fifty ended in another state."}, "notes": ["The moments are spins alone, and a site's is that within a sphere whose radius is about 0.4 of its atom's shortest bond.", "Moments that are too large can reverse the polarisation's sign, as they do in iron.", "In our tests r²SCAN made most magnetic metals' net moments too large, a few by over half. A weak moment can be several times too large, and even a large one may not be real."], "caution": "Some of these results are doubtful; see the notes after them.", "values": {"magnetic_order": "ferromagnetic", "kind_of_order_is_decided_in_this_method": false, "net_moment_μB_per_formula_unit": 0.36, "magnetisation_T": 0.076, "site_moments_μB": {"Ni": 0.13, "Rh": 0.05, "N": 0.04}, "spin_polarisation_at_fermi_level_percent": -1, "list_of_orders": [{"order": "no moments", "energy_meV_per_magnetic_atom": 0}, {"order": "parallel spins", "energy_meV_per_magnetic_atom": 0.7}]}, "structure": {"cell": {"a": 3.72, "c": 3.965}, "sites": [["Ni", "2e", 0, 0.5, 0.5], ["Rh", "1a", 0, 0, 0], ["Cu", "1c", 0.5, 0.5, 0], ["N", "1b", 0, 0, 0.5]], "relaxed_in": "r²SCAN", "starting_structure": "a calculated one from the Alexandria database"}, "ground_state": {"method": "r²SCAN", "program": "dft", "energy_above_hull_meV_per_atom": 75}, "notes_on_the_results": {"notes": ["By their coarse meshes of k-points, the list's energies can be several meV off.", "The polarisation is averaged over about 0.1 eV, and is negative since it favours the minority spin.", "The magnetic order is undecided, since the lowest states are too close to rank with confidence. One of them has no moments, and the values are for another. The pairs that N bridges at over 140° are Ni–N–Ni at 3.72 Å (180°). DFT often gives a metal weak moments that the real one lacks, so this one's may not be real.", "This is the lowest state found from seven collinear starts. The list's distances and energies, per Ni, are from rougher runs with fewer k-points, on the structure relaxed from parallel spins. With the full k-points, and relaxed only where that promised a gain, the best other state lies 0.4 meV per Ni higher."]}}